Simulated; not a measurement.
{"formula": "YbCdSn", "space_group": "P-62m", "property": "Seebeck coefficient against doping and temperature", "of": {"carriers": "electrons"}, "method": {"name": "Boltzmann equation at a constant relaxation time, on HSE06's bands with spin–orbit coupling, as our own script fitted them to its levels and r²SCAN's", "program": "The DFT code and BoltzTraP2 26.3.1", "known_error": "In our tests on five undoped semimetals at 300 K, it had the wrong sign in two, and missed the measured coefficients by 8 to 79 μV/K, while it gave another, Fe₂VAl, a false gap of about 1 eV. In later tests with the DFT code on ScAs and WSi₂, whose bands overlap by over 1 eV, it had the right signs, and missed their small coefficients by up to 7 μV/K. Our only test on a doped crystal whose bands overlap by over 0.1 eV in r²SCAN was Cu₃SbSe₄, which is really a semiconductor, and there it missed measured coefficients by up to 370 μV/K."}, "notes": ["BoltzTraP2 interpolated the bands from 609 k-points that symmetry leaves distinct, and misses further points near the edges by about 2 meV.", "Each mass is that of one parabolic band with as many electrons and the same conductivity or Seebeck coefficient. Those are of the electrons alone, and count the undoped crystal's own among them.", "The values without an axis are for grains of all orientations side by side.", "While one sign of carrier conducts, the coefficient depends on how the relaxation time changes with energy, and not on its length. The second set of values has scattering in proportion to the density of states, which in doped crystals missed measurements by more, nearly always falling short, and sometimes had the wrong sign. Among undoped semimetals it had the measured sign in CoSi, NbP, NbAs, TaAs and ScAs, but on r²SCAN's bands not in Fe₂VAl.", "Doping only moves the Fermi level in the static crystal's bands, which is crude at 10²¹ per cm³. Phonon drag and polarons are left out, and whether the crystal can be so doped or so heated isn't calculated.", "The remaining notes are on the crystal's structure and ground state.", "r²SCAN binds trivalent Yb too weakly, by about 0.6 eV for each Yb atom beyond its usual error, and divalent YbCl₂ by 0.4, in our tests against measurement. It also puts Yb's filled 4f levels too high, which narrows the gap of a compound of divalent Yb or closes it."], "caution": "Some of these results are doubtful; see the notes after them.", "structure": {"cell": {"a": 7.598, "c": 4.629}, "sites": [["Yb", "3f", 0.4238, 0, 0], ["Cd", "3g", 0.7497, 0, 0.5], ["Sn", "1a", 0, 0, 0], ["Sn", "2d", "1/3", "2/3", 0.5]], "relaxed_in": "r²SCAN", "starting_structure": "a calculated one from the Materials Project"}, "values": {"seebeck_coefficient_microvolt_per_K": null}, "ground_state": {"method": "r²SCAN", "program": "dft", "energy_above_hull_meV_per_atom": 0, "magnetic_order": "none"}, "notes_on_the_results": {"notes": ["The fit to HSE06's levels misses by more than our check allows. So the figures are only a guide, and aren't counted as this crystal's values.", "The bands are r²SCAN's, corrected by a fit to HSE06's own levels at 63 k-points. Near the edges the fit misses a point that is left out of it by about 38 meV, on average.", "The bands have an overlap of 0.31 eV, against an overlap of 0.17 eV in r²SCAN with spin–orbit coupling. A narrow gap or an overlap can change much with the method, and these results with it. HSE06 places f bands only roughly, so these results would be unreliable if the narrow f bands of Yb lay near a band edge, which this calculation doesn't tell.", "Within 0.3 eV of their bottom, the conduction bands have minima at K (2 valleys), at a point near k = (0.2, 0.2, 0.39) (12 valleys, 0.11 eV higher), at M (3 valleys, in one spin–orbit branch, 0.18 eV higher), at a point near k = (0.12, 0.12, 0) (one valley, 0.18 eV higher) and further off at other points. Here k is in the reciprocal axes of the conventional cell. Near the valence band's top the fit misses one of HSE06's own levels by 94 meV. Valleys with a barrier of under 15 meV between them count as one. Where the coupling parts the spins, a valley that is named for a point may lie beside it.", "If the real crystal has a gap, even HSE06 may leave it too narrow or closed, since the structure was relaxed without one, which can move the bonds that set it.", "The undoped crystal's own electrons and holes change the coefficient by 10 μV/K or more up to 10²⁰ per cm³ at 300 K, up to 10²⁰ at 600 K and up to 10²¹ at 900 K, and the second set's often at heavier doping and lower temperature too. Those values hang on the overlap, and on giving electrons and holes the same relaxation time.", "The undoped values hang on the overlap, and the coefficient above all on the assumption that electrons and holes have the same relaxation time. At 300, 600 and 900 K the two sets disagree even in its sign, so the bands alone don't settle it.", "The highest power factor is sought among the dopings of 10¹⁷ to 10²¹ per cm³ that give the coefficient the carriers' own sign, and leave the Fermi level within 0.5 eV of the overlap. At 300 K its coefficient is under 100 μV/K in size, so the carriers' own conduction of heat would leave a poor thermoelectric.", "The remaining notes are on the crystal's structure and ground state.", "The ground state's bands, in r²SCAN, touch or overlap only slightly, and that functional can close a real gap.", "Spin–orbit coupling takes the ground state's density of states at the Fermi level from 0.17 to 0.51 per eV per atom. So large a change may come from a sharp peak, and is then unreliable."]}, "run_times": {"this_property": ["r²SCAN+SOC single point with band energies, 14 runs (9 atoms, 324 k-points): from 22 s (bands at 25 k-points) to 1.8 min (bands at 82 k-points) on 16 vCPUs, summing to 14 min.", "Gaussian-process model of a hybrid's correction to the bands, 5 runs: 3 to 8 s each on 4 vCPUs (AMD EPYC), summing to 26 s.", "HSE06+SOC single point with band energies, 9 runs (9 atoms, 36 k-points, bands at 6 k-points, light settings): 3.4 to 10 min each on 32 vCPUs, summing to 69 min.", "BoltzTraP2, band interpolation and Boltzmann transport (9 atoms, 34 bands, 609 irreducible k-points): 36 s on 4 vCPUs (AMD EPYC).", "BoltzTraP2, band interpolation and search for valleys (9 atoms, 34 bands, 609 irreducible k-points): 19 s on 4 vCPUs (AMD EPYC).", "Together these used 41 vCPU-hours."]}}